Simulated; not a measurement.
{"formula": "AgGeSbO5", "space_group": "C2/c", "property": "point defect", "of": {"defect": "Ge on Sb's site"}, "method": {"name": "r²SCAN supercell at one k-point, searched from several starting structures in PBEsol, relaxed in VASP, given its energies by single points in our DFT code, corrected for its size, and set against HSE06's band edges", "program": "VASP 6.6.1 for the supercells' structures, with our DFT code for their energies, our DFT code for the band edges and the permittivity, and pydefect 0.10.1 for the correction", "known_error": "This sort of defect wasn't checked systematically, but donors' levels deeper than 0.1 eV were 0.4 eV from measured ones on average, and anion vacancies' 0.6 eV, and localised holes were up to 0.8 eV too deep; formation energies were 0.5 eV off for Schottky and Frenkel pairs, nearly all in halides, and a like calculation of neutral oxygen vacancies was 0.8 eV off. All those tests but the oxygen vacancies' had VASP's energies for the supercells, and not our DFT code's. The cells weren't relaxed again in our DFT code, which would usually change the energies only slightly. A capture's relaxation and emission peak are more sensitive to that."}, "notes": ["Charges from +1 to −1 were calculated, in a supercell of 80 atoms whose images lie 10.3 Å apart. There, at one mean-value k-point, away from Γ, VASP relaxed nine defect structures with PBEsol, and then, with r²SCAN, the best at each charge that the defect held. A relaxation stops, often at its first step in the second functional, once it is predicted to gain under 4 meV more in the first or 8 meV in the second, and that gain is counted. One that runs out of steps may have up to 50 meV left. The size correction (after Kumagai and Oba) uses a static permittivity of 9.2 to 12.0 by axis.", "O₂ is taken as no richer than at 1000 K and 1 bar, and all else is at 0 K.", "Only the nearest neighbours are listed, so longer bonds may be left out.", "The remaining notes are on the crystal's structure and ground state.", "r²SCAN puts Cu's and Ag's filled d levels too high, so such a compound's gap is typically 0.8 to 1.5 eV too narrow, and can close."], "caution": "Some of these results are doubtful; see the notes after them.", "structure": {"cell": {"a": 6.84, "b": 8.999, "c": 7.301, "beta": 115.1}, "sites": [["Ag", "4e", 0, 0.3361, 0.25], ["Ge", "4e", 0, 0.6876, 0.25], ["Sb", "4a", 0, 0, 0], ["O", "4e", 0, 0.0754, 0.25], ["O", "8f", 0.1061, 0.2003, 0.6164], ["O", "8f", 0.1964, 0.4319, 0.9195]], "relaxed_in": "r²SCAN", "starting_structure": "a calculated one from the Alexandria database"}, "values": {"host_band_gap_eV": 2.1, "stable_charges": [0, -1], "further_charges_may_be_stable": true, "transition_levels": [{"charges": "0/-1", "above_valence_band_eV": 1.19, "below_conduction_band_eV": 0.92, "kind": "hole localised at the defect"}], "formation_energy_with_fermi_level_at_valence_band_top_eV": {"0": 1.38, "-1": 2.57}, "formation_energy_with_fermi_level_in_mid_gap_eV": 1.38, "growth_for_these_energies": {"favours_the_defect": "most", "chemical_potentials_from_elements_at_0_K_eV": {"Ge": -3.25, "Sb": -2.45}, "in_equilibrium_with": ["the phases into which the crystal would decompose, in its place", "elemental Ag", "O₂ gas at 1000 K and 1 bar", "solid GeO₂ from the Materials Project", "solid AgSbO₃ from the Materials Project"]}, "opposite_growth": {"chemical_potentials_from_elements_at_0_K_eV": {"Ge": -2.94, "Sb": -1.98}, "in_equilibrium_with": ["the phases into which the crystal would decompose, in its place", "solid GeO₂ from the Materials Project", "solid SbO₂ from the Materials Project"], "adds_to_formation_energy_eV": 0.16}, "unpaired_electrons": {"0": 1, "-1": 0}, "capture_of_a_carrier": {"charge_before": 0, "captures": "electron", "zero_phonon_line_eV": 0.92, "relaxation_energy_eV": 0.74, "mean_phonon_energy_meV": 55, "huang_rhys_factor": 13.5, "classical_barrier_to_nonradiative_capture_eV": 0.01, "emission_peak_if_radiative_eV": null, "emission_width_at_300_K_eV": null}}, "ground_state": {"method": "r²SCAN", "program": "our DFT code", "energy_above_hull_meV_per_atom": 17, "magnetic_order": "none"}, "notes_on_the_results": {"notes": ["Aligned by the mean electrostatic potential, HSE06's valence-band top lies 0.96 eV below r²SCAN's, and its conduction-band bottom 0.36 eV above r²SCAN's, whose gap is 0.79 eV with the supercell's settings. These values leave out spin–orbit coupling, which narrows the ground state's gap by 0.05 eV. Unless it is said below, a deep level stays put while those edges move, so its depth changes by that edge's shift.", "The formation energies and levels are from single points in our DFT code with r²SCAN, at the same k-point, on the structures that VASP relaxed: the perfect cell's and the defect's at charges of +1, 0 and −1, and also as the trapped hole distorts it. The elements' energies are our DFT code's too, as the chemical potentials are. The structures, the spins, the orbitals that decide which states count and the relaxation that follows a capture are VASP's. So are r²SCAN's own gap and band edges above, and the energy by which the perfect crystal traps a carrier, which therefore compares only roughly with the energies here.", "At the level (0/−1) the hole is localised on a single Ag (one with 5 O neighbours). Its energy is taken from the orbital that it empties, in the distorted cell with that orbital filled, since r²SCAN would spread it out, and moves with the valence-band top from r²SCAN to HSE06. It isn't known whether the defect can turn positive, since no starting structure put a second hole into the first one's distortion.", "At a charge of −1, it has 6 O at 1.87 to 1.94 Å, where Sb had 6 O at 1.95 to 2.00 Å. At a charge of 0 the defect has the localised hole. 70% of its orbital is on one Ag, with 15% in all on two O nearby. The Ag's 5 bonds to O, of 2.37 to 2.53 Å, change by between −0.24 and +0.10 Å. The Ag moves 0.19 Å relative to those neighbours.", "These energies put the crystal 17 meV per atom above its competing phases of other formulas, which is within the functional's error, so it is taken as level with them, which narrows the chemical potentials' range or fixes them.", "At a charge of 0 the defect can capture an electron from the conduction-band bottom, which frees 0.92 eV. The atoms then move, by 2.9 amu^½ Å in mass-weighted distance, and give 0.74 eV to phonons, so the emission peaks at 0.18 eV. Of that relaxation, 0.26 eV is the correction for the cell's size, mostly for the ions' polarisation beyond it. The motion and its forces are only those within the cell. By the forces that set off that motion, the phonons' mean energy is 55 meV, and so the Huang–Rhys factor is 13. That makes the band 0.48 eV wide at half its height in the cold, and 0.54 eV at 300 K. The two states' parabolas cross 0.01 eV up, which is the classical barrier to capture without light. Any error in HSE06's gap passes into these energies. Stiff modes rule the phonons' mean energy, so the Huang–Rhys factor is a lower bound. By these energies so much of what the capture frees goes to phonons that it would hardly give light, so its peak and width are only for information. In our tests in GaN, this method's emission peaks were 0.15 to 0.9 eV too low.", "By this method a hole also traps itself in the perfect crystal, by 0.65 eV, so no more than the rest of its depth binds it to the defect.", "With the Fermi level at the valence-band top, the formation energy is 2.72 eV at a charge of +1. By these runs that charge is never stable, and in a larger cell the defect may not keep it."]}, "run_times": {"this_property": ["Our DFT code, r²SCAN single point (16 atoms, 48 k-points): 9 s on 4 vCPUs (Intel Xeon).", "Our DFT code, HSE06 single point with band energies (16 atoms, 84 k-points, bands at 2 k-points): 87 s on 16 vCPUs (AMD EPYC).", "Our DFT code, r²SCAN single point with band energies (16 atoms, 100 k-points, bands at 4 k-points): 13 s on 4 vCPUs (Intel Xeon).", "Our DFT code, r²SCAN DFPT Γ-point phonons, permittivity and Born charges with their ground state (16 atoms, 120 k-points, further k-points of its own for the field's response): 1.9 min on 16 vCPUs (AMD EPYC).", "pydefect, finite-size charge corrections, 19 runs: 2 to 4 s each on 4 vCPUs (AMD EPYC), summing to 45 s.", "Our DFT code, r²SCAN single point, 5 runs (80 atoms, 1 k-point): from 19 s to 2.1 min (spin-polarised) on 4 vCPUs (Intel Xeon), summing to 5.7 min.", "Our DFT code, r²SCAN single point with band energies (16 atoms, 100 k-points, bands at 15 k-points): 34 s on 4 vCPUs (Intel Xeon).", "Its runs, timed or not, include those on the perfect crystal, and any on an element, but not those behind its hull of competing phases."]}}